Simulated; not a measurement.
{"formula": "TlPtUSe3", "space_group": "Cmcm", "property": "altermagnetism and spin splitting", "method": {"name": "r²SCAN+rVV10", "program": "dft", "known_error": "Its classing of a given order agreed with a second analysis for all 137 antiferromagnets in our tests, so it is as sure as the calculated order and structure."}, "notes": ["The values leave out spin–orbit coupling.", "The remaining notes are on the crystal's structure and ground state.", "A partly filled 5f shell has several states in r²SCAN, and a calculation can end in one that is up to 0.1 eV per atom above the lowest, with another gap and another ranking of the magnetic orders.", "The moments on uranium are the spins alone, without the orbital moment, which opposes the spin and is usually as large or larger. The real moments on uranium, and their order, may be quite different, or they may vanish.", "r²SCAN puts the filled 5f levels of uranium too high and the empty ones too low, which can close a gap.", "r²SCAN+rVV10 can give a metal moments that are too large, or that the real one lacks, and can choose the wrong order."], "caution": "The crystal's structure or ground state is in some doubt; see the notes after the results.", "structure": {"cell": {"a": 3.916, "b": 14.641, "c": 10.512}, "sites": [["Tl", "4c", 0, 0.2405, 0.25], ["Pt", "4c", 0, 0.5362, 0.25], ["U", "4a", 0, 0, 0], ["Se", "4c", 0, 0.9296, 0.25], ["Se", "8f", 0, 0.3639, 0.5504]], "relaxed_in": "r²SCAN+rVV10", "starting_structure": "a calculated one from the Open Quantum Materials Database"}, "values": {"is_altermagnet": false, "largest_spin_moment_within_a_sphere_μB": 1.83, "best_other_order_less_best_altermagnet_meV_per_magnetic_atom": -13}, "ground_state": {"method": "r²SCAN+rVV10", "program": "dft", "energy_above_hull_meV_per_atom": 48, "magnetic_order": "antiferromagnetic", "kind_of_order_is_decided_in_this_method": false}, "notes_on_the_results": {"notes": ["In the calculated order, spins are parallel out to 6.55 Å, and opposed in all of the U–U pairs at 7.58 Å and in none at 7.83 Å. The real crystal's pattern can be another.", "It isn't an altermagnet, since a translation takes one spin's atoms to the other's, which makes the two spins' bands the same at every k-point. Of the orders that were searched, the best altermagnet lies 13 meV per U higher. That compares the best order of each sort on the structure and k-points of the search's rougher runs, and so leaves out what each gains by relaxing.", "The remaining notes are on the crystal's structure and ground state.", "The magnetic order is undecided, since the lowest states are too close to rank with confidence."]}}